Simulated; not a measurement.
{"series": "A molecule breaks one of a surface atom's bonds (the etchant: HCl; the proton's relay: none; the surface: diamond(100)-(2×1), with one H on each dimer atom; the site: 1; the atom's end groups: H; the atom's bonds to the solid: 3; the kind of bond: one to the solid)", "what_changes": "the bond", "about": "These values are gathered from the members' own records, and the series may have further members that aren't given here. A pair of members is compared in the methods that have both. The methods disagree on it if two put it in opposite orders, each by more than any stated margin, and it's otherwise too close to tell if one is within that margin. Signs are counted likewise. A percentage is null where the mean size is within the margin. Agreement between methods doesn't show that they're right.", "quantities": [{"quantity": "the adsorption energy, in eV", "methods_and_checks": ["Plane-wave PAW DFT on slabs in VASP 6.6.1, with no zero-point terms. A learned potential proposed the structures, r²SCAN+rVV10 converged them, and any other method is a single point on those. Where 17 saddles from the same search were set against experiments, mostly for small molecules on silicon and metals, r²SCAN+rVV10's energy from the gas was off by 0.38 eV on average (70% of their mean size), and too low in 16. Against seven measured activation energies of eliminations from silanes, halodisilanes and germanes in the gas, r²SCAN+rVV10 with zero-point terms was off by 0.18 eV on average (8%), and missed our mark on the changes between like reactions (0.28 eV off, or about 100% of their mean size). On those molecules ωB97M-V (7%) and CCSD(T) (5%) met our marks. The highest step of one atom's removal didn't predict the measured activation energies of eight whole etches of Si and SiO₂, and missed our mark. Three of those, all by halogens or their atoms, had a stage for which no path to a stable product was found, and the other five were off by 0.8 eV on average (about 80%). These checks, and any counts of repeated searches, are from calculations in our DFT code, another code. The quickest 26 of 28 steps that were searched afresh in both codes had the same sort of outcome, though in one a search found only a part of the path. Their r²SCAN+rVV10 barriers and other energies differed by a mean 0.018 eV (under 2%), and by at most 0.05 eV but for two reaction energies (0.13 and 0.28 eV), whose searches probably found different products. The other 2 weren't compared. RPBE has no dispersion term, so can put a state that dispersion binds, as it does a large adsorbed molecule, far too high. The methods' agreement is therefore also counted without it. A value “on a cluster” is a hybrid's on the slab, corrected to the named method on a cluster that is cut from it, and so isn't independent of that hybrid's."], "members": [{"member": "to *C (a back bond)", "r²SCAN+rVV10": -0.15, "CCSD(T) on a cluster": -0.14, "HSE06-D3(BJ)": -0.15, "rev-vdW-DF2": -0.13, "RPBE": 0.07, "ωB97M-V on a cluster": -0.13}, {"member": "to *CH (a dimer bond)", "note": "Its own record lists a doubt. Its path starts with one bond already parted, for which no saddle was located.", "r²SCAN+rVV10": -0.17, "CCSD(T) on a cluster": -0.16, "HSE06-D3(BJ)": -0.17, "rev-vdW-DF2": -0.14, "RPBE": 0.07, "ωB97M-V on a cluster": -0.16}], "agreement": {"margin": 0.03, "all methods but CCSD(T) on a cluster and RPBE and ωB97M-V on a cluster": {"on_each_member's_sign": {"agree": 2, "disagree": 0}, "on_each_pair's_order": {"agree": 0, "disagree": 0, "too_close_to_tell": 1}}, "all methods": {"on_each_member's_sign": {"agree": 0, "disagree": 2}, "on_each_pair's_order": {"agree": 0, "disagree": 0, "too_close_to_tell": 1}}, "HSE06-D3(BJ) against r²SCAN+rVV10": {"on_each_member's_sign": {"agree": 2, "disagree": 0}, "on_each_pair's_order": {"agree": 0, "disagree": 0, "too_close_to_tell": 1}, "mean_difference": 0.0, "mean_absolute_difference_as_percent_of_the_mean_size": 0.0, "mean_absolute_difference_in_changes_between_members_as_percent_of_their_mean_size": null}, "rev-vdW-DF2 against r²SCAN+rVV10": {"on_each_member's_sign": {"agree": 2, "disagree": 0}, "on_each_pair's_order": {"agree": 0, "disagree": 0, "too_close_to_tell": 1}, "mean_difference": 0.025, "mean_absolute_difference_as_percent_of_the_mean_size": 15.6, "mean_absolute_difference_in_changes_between_members_as_percent_of_their_mean_size": null}, "CCSD(T) on a cluster against r²SCAN+rVV10": {"on_each_member's_sign": {"agree": 2, "disagree": 0}, "on_each_pair's_order": {"agree": 0, "disagree": 0, "too_close_to_tell": 1}, "mean_difference": 0.01, "mean_absolute_difference_as_percent_of_the_mean_size": 6.2, "mean_absolute_difference_in_changes_between_members_as_percent_of_their_mean_size": null}, "RPBE against r²SCAN+rVV10": {"on_each_member's_sign": {"agree": 0, "disagree": 2}, "on_each_pair's_order": {"agree": 0, "disagree": 0, "too_close_to_tell": 1}, "mean_difference": 0.23, "mean_absolute_difference_as_percent_of_the_mean_size": 143.8, "mean_absolute_difference_in_changes_between_members_as_percent_of_their_mean_size": null}, "ωB97M-V on a cluster against r²SCAN+rVV10": {"on_each_member's_sign": {"agree": 2, "disagree": 0}, "on_each_pair's_order": {"agree": 0, "disagree": 0, "too_close_to_tell": 1}, "mean_difference": 0.015, "mean_absolute_difference_as_percent_of_the_mean_size": 9.4, "mean_absolute_difference_in_changes_between_members_as_percent_of_their_mean_size": null}}}, {"quantity": "the reaction energy, in eV", "methods_and_checks": ["Plane-wave PAW DFT on slabs in VASP 6.6.1, with no zero-point terms. A learned potential proposed the structures, r²SCAN+rVV10 converged them, and any other method is a single point on those. Where 17 saddles from the same search were set against experiments, mostly for small molecules on silicon and metals, r²SCAN+rVV10's energy from the gas was off by 0.38 eV on average (70% of their mean size), and too low in 16. Against seven measured activation energies of eliminations from silanes, halodisilanes and germanes in the gas, r²SCAN+rVV10 with zero-point terms was off by 0.18 eV on average (8%), and missed our mark on the changes between like reactions (0.28 eV off, or about 100% of their mean size). On those molecules ωB97M-V (7%) and CCSD(T) (5%) met our marks. The highest step of one atom's removal didn't predict the measured activation energies of eight whole etches of Si and SiO₂, and missed our mark. Three of those, all by halogens or their atoms, had a stage for which no path to a stable product was found, and the other five were off by 0.8 eV on average (about 80%). These checks, and any counts of repeated searches, are from calculations in our DFT code, another code. The quickest 26 of 28 steps that were searched afresh in both codes had the same sort of outcome, though in one a search found only a part of the path. Their r²SCAN+rVV10 barriers and other energies differed by a mean 0.018 eV (under 2%), and by at most 0.05 eV but for two reaction energies (0.13 and 0.28 eV), whose searches probably found different products. The other 2 weren't compared. RPBE has no dispersion term, so can put a state that dispersion binds, as it does a large adsorbed molecule, far too high. The methods' agreement is therefore also counted without it. A value “on a cluster” is a hybrid's on the slab, corrected to the named method on a cluster that is cut from it, and so isn't independent of that hybrid's."], "members": [{"member": "to *C (a back bond)", "note": "It's to the lowest product found. The path's own is +3.37 eV in r²SCAN+rVV10.", "r²SCAN+rVV10": 3.3, "HSE06-D3(BJ)": 3.36, "rev-vdW-DF2": 3.27, "RPBE": 3.85}, {"member": "to *CH (a dimer bond)", "note": "Its own record lists a doubt.", "r²SCAN+rVV10": 1.41, "CCSD(T) on a cluster": 1.51, "HSE06-D3(BJ)": 1.44, "rev-vdW-DF2": 1.46, "RPBE": 2.22, "ωB97M-V on a cluster": 1.48}], "agreement": {"margin": 0.03, "all methods but RPBE and CCSD(T) on a cluster and ωB97M-V on a cluster": {"on_each_member's_sign": {"agree": 2, "disagree": 0}, "on_each_pair's_order": {"agree": 1, "disagree": 0}}, "all methods": {"on_each_member's_sign": {"agree": 2, "disagree": 0}, "on_each_pair's_order": {"agree": 1, "disagree": 0}}, "HSE06-D3(BJ) against r²SCAN+rVV10": {"on_each_member's_sign": {"agree": 2, "disagree": 0}, "on_each_pair's_order": {"agree": 1, "disagree": 0}, "mean_difference": 0.045, "mean_absolute_difference_as_percent_of_the_mean_size": 1.9, "mean_absolute_difference_in_changes_between_members_as_percent_of_their_mean_size": 1.6}, "rev-vdW-DF2 against r²SCAN+rVV10": {"on_each_member's_sign": {"agree": 2, "disagree": 0}, "on_each_pair's_order": {"agree": 1, "disagree": 0}, "mean_difference": 0.01, "mean_absolute_difference_as_percent_of_the_mean_size": 1.7, "mean_absolute_difference_in_changes_between_members_as_percent_of_their_mean_size": 4.2}, "RPBE against r²SCAN+rVV10": {"on_each_member's_sign": {"agree": 2, "disagree": 0}, "on_each_pair's_order": {"agree": 1, "disagree": 0}, "mean_difference": 0.68, "mean_absolute_difference_as_percent_of_the_mean_size": 28.9, "mean_absolute_difference_in_changes_between_members_as_percent_of_their_mean_size": 13.8}}}]}